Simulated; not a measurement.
{"formula": "BiInO4", "space_group": "Cmmm", "property": "electric field gradients and quadrupole couplings", "method": {"name": "r²SCAN", "program": "dft", "known_error": "In our tests on 74 crystals, 83 quadrupole couplings of various elements lay typically 10% from the measured ones, and within 25% four times in five, though small ones can be far off."}, "notes": ["The gradients are for atoms at rest. Vzz is the tensor's principal value of largest size. A coupling is the size of eQVzz/h, for the isotope's tabulated quadrupole moment Q (Stone, IAEA, INDC(NDS)-0833, 2021, and for Bi arXiv:2503.19488). A site's number counts its element's sites in the structure's order. The gradients are calculated with harder PAW data than usual, which can change the gradients at elements other than Bi by about a tenth.", "Spin–orbit coupling is left out, which can move the gradients at and beside Bi and In. In our tests it moved some heavy elements' by next to nothing, and Bi's in Bi₂Se₃ by over half."], "caution": "Some of these results are doubtful; see the notes after them.", "structure": {"cell": {"a": 6.795, "b": 7.052, "c": 3.347}, "sites": [["Bi", "2a", 0, 0, 0], ["In", "2c", 0.5, 0, 0.5], ["O", "4g", 0.303, 0, 0], ["O", "4j", 0, 0.1907, 0.5]], "relaxed_in": "r²SCAN", "starting_structure": "a calculated one from the Open Quantum Materials Database"}, "values": {"sites": {"Bi": {"Vzz_1e21_V_per_m2": 28.0, "asymmetry": 0.79, "Vzz_axis": "along b", "isotope": "209Bi", "quadrupole_coupling_size_MHz": 285, "highest_NQR_line_MHz": 45.1}, "In": {"Vzz_1e21_V_per_m2": -6.04, "asymmetry": 0.15, "isotope": "115In", "quadrupole_coupling_size_MHz": 113, "highest_NQR_line_MHz": 18.7}, "O1": {"Vzz_1e21_V_per_m2": 11.9, "asymmetry": 0.84, "isotope": "17O", "quadrupole_coupling_size_MHz": 7.38, "highest_NQR_line_MHz": 2.0}, "O2": {"Vzz_1e21_V_per_m2": -12.7, "asymmetry": 0.46, "isotope": "17O", "quadrupole_coupling_size_MHz": 7.85, "highest_NQR_line_MHz": 2.27}}}, "ground_state": {"method": "r²SCAN", "program": "dft", "energy_above_hull_meV_per_atom": 27, "magnetic_order": "none"}, "notes_on_the_results": {"notes": ["By Löwdin's projections, Bi's p orbital along the axis of Vzz holds 0.53 electrons, and the two across it 0.55 each on average. These counts move charge from anions to cations, so they compare only between sites with like neighbours, and to about 0.03 electron. In our tests an imbalance of under 0.2 electron followed the gradient poorly.", "At In, O1 and O2, a coarser mesh of k-points may change the gradient by up to a quarter, or by 0.04 × 10²¹ V/m² where it is small.", "Where the asymmetry is near 1, Vzz's sign and axis say little.", "The remaining notes are on the crystal's structure and ground state.", "The ground state's bands, in r²SCAN, touch or overlap only slightly, and that functional can close a real gap."]}, "run_times": {"this_property": ["r²SCAN single point with electric field gradients (6 atoms, 4,608 k-points, 800 eV cutoff): 19 s on 16 vCPUs (AMD EPYC).", "r²SCAN single point with electric field gradients (6 atoms, 2,352 k-points, 800 eV cutoff): 36 s on 4 vCPUs (AMD EPYC).", "r²SCAN single point (6 atoms, 1,100 k-points): 13 s on 4 vCPUs (AMD EPYC).", "Together these used 8.3 vCPU-minutes."]}}